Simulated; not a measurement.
{"formula": "BaAlSbSe4", "space_group": "P2_1/m", "property": "spin–orbit splittings at the band edges", "method": {"name": "r²SCAN with spin–orbit coupling", "program": "dft", "known_error": "In our tests on 11 semiconductors with no atom heavier than tellurium, r²SCAN's split-off energies were typically 5% under the measured ones (in Carrier and Wei, arXiv:cond-mat/0403409), while its gaps are usually too narrow, and its spin splittings have had only one test against measurement (Sakano et al., arXiv:1205.3005)."}, "notes": ["The bands, and so the gap, were made self-consistent with spin–orbit coupling, with no atom moved.", "The crystal has an inversion, which with time reversal keeps every level twofold, so no band's spins are split.", "Coordinates of k are in the reciprocal axes of the conventional cell.", "The remaining notes are on the crystal's structure and ground state.", "The gap in r²SCAN+rVV10 is typically 20 to 30% too narrow, by our tests."], "values": {"r²SCAN_gap_without_the_coupling_eV": 1.95, "r²SCAN_gap_with_the_coupling_eV": 1.88, "valence_top_at": "Γ", "conduction_bottom_at": "near k = (0, 0.33, 0.5)", "valence_spin_splitting_meV": 0, "valence_spin_splitting_coefficient_α_eV_Å": 0, "conduction_spin_splitting_meV": 0, "conduction_spin_splitting_coefficient_α_eV_Å": 0}, "structure": {"cell": {"a": 6.929, "b": 7.043, "c": 8.891, "beta": 107.9}, "sites": [["Ba", "2e", 0.2433, 0.25, 0.4501], ["Al", "2e", 0.7471, 0.25, 0.817], ["Sb", "2e", 0.281, 0.25, 0.011], ["Se", "2e", 0.8963, 0.25, 0.6174], ["Se", "2e", 0.9446, 0.25, 0.09], ["Se", "4f", 0.4884, 0.0078, 0.2257]], "relaxed_in": "r²SCAN+rVV10", "starting_structure": "a calculated one from the Alexandria database"}, "ground_state": {"method": "r²SCAN+rVV10", "program": "dft", "energy_above_hull_meV_per_atom": 97, "magnetic_order": "none"}, "notes_on_the_results": {"notes": ["Without the coupling, neither edge is a threefold level that lies clear of the other bands, so no split-off energy is given."]}, "run_times": {"this_property": ["r²SCAN single point, 2 runs (14 atoms): 11 s (24 k-points) and 26 s (96 k-points) on 4 vCPUs (AMD EPYC).", "r²SCAN single point with band energies (14 atoms, 24 k-points, bands at 76 k-points): 13 s on 16 vCPUs (AMD EPYC).", "r²SCAN single point with band energies (14 atoms, 24 k-points, bands at 29 k-points): 26 s on 4 vCPUs (AMD EPYC).", "r²SCAN+SOC single point with band energies (14 atoms, 24 k-points, with a search for the band edges over many further k-points): 30 s on 16 vCPUs (AMD EPYC).", "Together these used 16 vCPU-minutes."]}}